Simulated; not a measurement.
{"formula": "MnSn2S3", "space_group": "Pnma", "property": "relaxed structure and formation energy", "method": {"name": "r²SCAN+rVV10", "program": "dft", "known_error": "On crystals of molecules or chains in our tests, it missed measured formation enthalpies by 0.07 eV per atom and volumes by 3% on average. Its competing phases and elements may have used any of our builds. Put on one zero, their energies agreed within 0.13 meV per atom in nine of ten, but about one magnetic run in fifty ended in another state."}, "notes": ["A learned potential took the relaxation's first steps, and DFT finished it. No distortion of lower symmetry was looked for, except any that an order of spins or orbitals brings, so the crystal may be unstable against one.", "The values with spin–orbit coupling rest on a further run, with no atom moved and the spins started along c. All the others leave it out.", "The hull is built from a list of measured and predicted phases of these elements, in the same method. Most of those were relaxed by a learned potential and then loosely by DFT, which in a few left the potential's cell as it was.", "In our tests the cohesive energies of 22 transition metals missed by 0.4 eV per atom on average, and a compound carries its elements' errors in proportion.", "A label such as Sn1 counts that element's sites, in the structure's order.", "Our list of phases has no other structure of this formula, so none was compared.", "Its gap is called direct or indirect in the zone of the magnetic cell, which is twice as large as the crystal's primitive cell and folds its bands.", "Without a U, the gap in r²SCAN+rVV10 of a compound with moments on an open d shell can be several times too narrow.", "r²SCAN+rVV10 can choose the wrong magnetic order, or give one to a crystal that really has none."], "structure": {"cell": {"a": 8.435, "b": 4.016, "c": 17.006}, "sites": [["Mn", "4c", 0.1282, 0.25, 0.1301], ["Sn", "4c", 0.0689, 0.25, 0.7364], ["Sn", "4c", 0.1949, 0.25, 0.456], ["S", "4c", 0.02, 0.25, 0.8903], ["S", "4c", 0.1462, 0.25, 0.2716], ["S", "4c", 0.3704, 0.25, 0.0579]], "relaxed_in": "r²SCAN+rVV10", "before_relaxation": {"source": "a calculated one from the Alexandria database", "space_group": "Pnma", "cell": {"a": 8.434, "b": 4.084, "c": 17.216}, "sites": [["Mn", "4c", 0.1244, 0.25, 0.1298], ["Sn", "4c", 0.0759, 0.25, 0.7385], ["Sn", "4c", 0.1943, 0.25, 0.4544], ["S", "4c", 0.026, 0.25, 0.8911], ["S", "4c", 0.1464, 0.25, 0.2689], ["S", "4c", 0.364, 0.25, 0.0569]]}}, "values": {"formation_energy_eV_per_atom": -0.611, "energy_above_hull_meV_per_atom": 105, "cohesive_energy_eV_per_atom": 3.88, "band_gap_eV": 0.7, "gap_is_direct": true, "least_direct_gap_eV": 0.7, "density_g_per_cm3": 4.48, "volume_Å3_per_atom": 24.01, "magnetic_order": "antiferromagnetic", "kind_of_order_is_decided_in_this_method": true, "net_moment_μB_per_formula_unit": 0.0, "formation_energy_with_spin_orbit_eV_per_atom": -0.603, "band_gap_with_spin_orbit_eV": 0.67, "dimensions_of_bonding": 1, "is_polar": false, "nearest_neighbours_Å": {"Mn–S": 2.38, "Sn–S": 2.65}, "neighbours": {"Mn": "4 S (1 at 2.38, 2 at 2.39 and 1 at 2.41 Å) [MnS₄ tetrahedron, angles 100 to 117°]", "Sn1": "5 S (1 at 2.65, 2 at 2.71 and 2 at 3.19 Å) [2 more S at 3.68 Å]", "Sn2": "6 S (3 at 2.71 to 2.75 and 3 at 3.16 to 3.33 Å) [1 more S at 3.79 Å]", "S1": "2 Mn at 2.39 Å (114° apart) and 3 Sn (1 at 2.65 and 2 at 3.33 Å)", "S2": "1 Mn at 2.41 Å and 5 Sn (2 at 2.71, 1 at 3.16 and 2 at 3.19 Å)", "S3": "1 Mn at 2.38 Å and 3 Sn (2 at 2.71 and 1 at 2.75 Å)"}, "shortest_distances_of_other_pairs_Å": {"Mn–Sn": 3.46}, "lowest_mixture_of_other_formulas": [{"formula": "SnS", "space_group": "Pnma", "share_of_atoms": 0.667, "formation_energy_eV_per_atom": -0.522, "structure_is_from": "the Materials Project"}, {"formula": "MnS", "space_group": "F-43m", "share_of_atoms": 0.333, "formation_energy_eV_per_atom": -1.103, "structure_is_from": "the Materials Project"}], "energy_above_that_mixture_meV_per_atom": 105}, "notes_on_the_results": {"notes": ["Through its 4 S, Mn shares edges with 3 Sn, and corners with 2 Mn (Mn–S–Mn 114°) and 8 Sn. Through its 5 S, Sn1 shares edges with 2 Mn and 6 Sn, and corners with 2 Mn and 6 Sn (Sn–S–Sn 98 to 164°). Through its 6 S, Sn2 shares edges with 1 Mn and 6 Sn, and corners with 6 Mn and 2 Sn (Sn–S–Sn 98°).", "The strongest bonds, judged by their lengths, form chains, and the shortest contact between those is Sn–S at 3.16 Å.", "The formation energy is relative to antiferromagnetic δ-Mn (lower in r²SCAN+rVV10 than its usual form), grey Sn and orthorhombic S₈.", "The MnS in the mixture lies 13 meV per atom below its usual form, which is in space group Fm-3m (COD 9008675)."]}, "run_times": {"relaxation_and_ground_state": ["The learned potential PET-OMat, first guess at the structure, which DFT may not use (24 atoms): 11 s on 4 vCPUs (Intel Xeon).", "r²SCAN+rVV10 single point (24 atoms, 16 k-points, spin-polarised): 30 s on 4 vCPUs (AMD EPYC).", "r²SCAN+rVV10 single point, 13 runs (spin-polarised): from 10 s (24 atoms, 36 k-points, light settings) to 30 s (48 atoms, 18 k-points, light settings) on 16 vCPUs (AMD EPYC), summing to 4.0 min.", "r²SCAN+rVV10 relaxation, 4 runs (spin-polarised): from 25 s (24 atoms, 80 k-points, 2 steps) to 1.8 min (48 atoms, 18 k-points, 9 steps) on 16 vCPUs (AMD EPYC), summing to 3.8 min.", "r²SCAN+rVV10 single point with band energies, 3 runs (48 atoms, spin-polarised): from 32 s (12 k-points, bands at 12 k-points) to 2.5 min (48 k-points, bands at 63 k-points) on 16 vCPUs (AMD EPYC), summing to 3.8 min.", "r²SCAN+rVV10+SOC single point with band energies (48 atoms, 12 k-points, bands at 12 k-points): 2.2 min on 16 vCPUs (AMD EPYC).", "Together these used 3.7 vCPU-hours."]}}